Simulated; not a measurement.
{"formula": "Ra2LuMoO6", "space_group": "Immm", "property": "band gap", "method": {"name": "HSE06, without phonons or spin–orbit coupling", "program": "dft", "known_error": "In our one test on a magnet of a 4d or 5d metal HSE06's gap was about 2 eV wider than the measured one, and in 44 magnetic insulators of 3d metals it missed by 0.7 eV on average."}, "notes": ["Whether the gap is direct is judged in the zone of the magnetic cell, which is twice as large as the crystal's primitive cell and folds its bands.", "Spin–orbit coupling, which is left out, may change this gap.", "An atomic sphere holds only a third to three quarters of a 4d or 5d ion's spin.", "The remaining notes are on the crystal's structure and ground state.", "Nearly all the compounds of Ra from which the hull is built are copies of like elements' compounds, so a missing competing phase is likelier than usual.", "The gap in r²SCAN+U may be too narrow, but a U on Mo or W can also open a gap in a crystal that is really a metal.", "r²SCAN+U can choose the wrong magnetic order, or give one to a crystal that really has none.", "A U can give moments to a compound with one d electron that really has none, as it does the metal SrVO₃, and VO₂, whose ions really pair.", "With a U, an order of the d orbitals can distort a crystal far more than it really does."], "caution": "Some of these results are doubtful; see the notes after them.", "structure": {"cell": {"a": 5.908, "b": 5.971, "c": 8.48}, "sites": [["Ra", "4i", 0, 0, 0.2508], ["Lu", "2b", 0, 0.5, 0.5], ["Mo", "2d", 0.5, 0, 0.5], ["O", "4j", 0.5, 0, 0.2609], ["O", "8n", 0.233, 0.2626, 0]], "relaxed_in": "r²SCAN+U (U = 2.7 eV on Mo)", "starting_structure": "a guess, made by putting other elements into another crystal's structure, with its cell estimated from like compounds, by learned potentials and a fit to DFT's volumes"}, "values": {"band_gap_eV": 1.06, "gap_type": "indirect, but nearly direct", "least_direct_gap_eV": 1.07, "band_gap_with_spin_orbit_eV": null, "sizes_of_the_largest_moments_within_atomic_spheres_μB": {"Mo": 0.53}}, "ground_state": {"method": "r²SCAN+U", "program": "dft", "energy_above_hull_meV_per_atom": 0, "band_gap_eV": 0.79, "band_gap_with_spin_orbit_eV": 0.78, "magnetic_order": "antiferromagnetic"}, "notes_on_the_results": {"notes": ["HSE06 can hold up moments and open a false gap in a compound of a 4d or 5d metal that is really a metal, as many ruthenates and molybdates are.", "HSE06 with spin–orbit coupling isn't set up here for magnets. The change that the coupling makes in r²SCAN+U would leave a gap of 1.06 eV, but what it does to this partly filled shell there needn't hold in HSE06.", "The remaining notes are on the crystal's structure and ground state.", "The crystal's relaxation began in space group Fm-3m with 10 atoms in the primitive cell, and didn't keep that symmetry."]}, "run_times": {"this_property": ["HSE06 single point with band energies, 2 runs (20 atoms, 18 k-points, bands at 4 k-points, spin-polarised): 49 to 64 s each on 32 vCPUs (Intel Xeon).", "PBEsol+U single point, 2 runs (20 atoms, 15 k-points, spin-polarised): 31 to 38 s each on 4 vCPUs (Intel Xeon).", "PBEsol+U search for the lowest filling of the orbitals (20 atoms, 15 k-points, spin-polarised, light settings): 4.5 min on 4 vCPUs (Intel Xeon).", "Together these used 83 vCPU-minutes."]}}